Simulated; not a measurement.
{"conductor": "WSi2 (C11b)", "space_group": "I4/mmm (139)", "shape": "a free-standing wire along [100]", "atoms_in_the_bare_cut's_repeat": "W4Si8", "nominal_diameter_nm_at_r²SCAN's_lattice": 0.8, "series": ["The wires of WSi2 (C11b) along [100]", "Conductors' bare wires of about 0.8 nm in diameter"], "about": "The ballistic conductance counts the channels that are open along the current, with the atoms at rest. It's the most that this perfect periodic structure could pass, with ideal contacts, and isn't a resistivity: a real line conducts far less once it's longer than a mean free path, and roughness can scatter its surface's states most.", "method": "Plane-wave PAW DFT in VASP, in r²SCAN, PBEsol, RPBE and PBEsol+SOC, at 450 eV, with the datasets Si and W_sv, about 11 Å of vacuum and no dipole correction. The structure is r²SCAN's, and in PBEsol and RPBE it's scaled evenly to that method's own bulk volume, without being relaxed again. PBEsol+SOC adds spin–orbit coupling to PBEsol's converged potential, without further self-consistency. The self-consistent run, which gives the work function, has a Gaussian smearing of 0.06 eV, and k-points that span 60 Å or more. In its fixed potential we took the bands and their slopes at 94 k-points in r²SCAN, on a mesh that is 4 times as fine near the Fermi level. Our own script then continued each level linearly across its cell of that mesh, found the chemical potential at 300 K, and averaged the number of open channels over the electrons' energies. The bulk's values are calculated likewise, along the same direction. The nominal diameter and cross-section are those of a cylinder that holds the conductor's atoms at the bulk's mean volume for an atom. The excess energy is at 0 K, over as much of the bulk crystal as its atoms make. 1 fΩ m² is 10⁻¹⁵ Ω m², and one quantum is 77.5 µS.", "structure_found_by": "Of the round cuts of about this diameter through the crystal, we took the one that breaks the fewest bonds for its girth and keeps near the formula, by a count of bonds and not by DFT. It keeps r²SCAN's bulk lattice along its axis, in the shortest repeat. PBEsol relaxed all its atoms, both as cut and from a shaken start with no symmetry. The shaken one ended no lower, to within 5 meV, so r²SCAN then relaxed the other. Longer repeats and other packings weren't searched, so it needn't be the lowest form, and a real wire might reconstruct or break up. r²SCAN's relaxation has 0.1 eV of smearing, and k-points that span 40 Å or more. With those it also tried a start with parallel moments and one with mixed signs. No moment of 0.1 μB stayed that lowers the cell by 3 meV, so the final runs start with no spin. r²SCAN was also searched again with its final run's settings, from parallel and mixed moments, and the lowest settled state is taken if it's over 3 meV lower, in that method alone and with no further relaxation.", "tests": "Our sums gave free electrons' exact conductance within 1% in one, two and three dimensions, but they can miscount at a node or a small gap, usually upwards, unless the mesh there is very fine. Several metals' bulk conductances are within about 1% of those that a second code, our DFT code, gave by another method, and CoSi's and CuAl2's within 3%. A finer mesh moved most tested bulks' by at most about 1%. In six wires, of Cu, Ru, Mo, NiAl, CoSi and NbAs, a cutoff of 600 eV, 5 Å more vacuum or denser k-points in the self-consistent run moved r²SCAN's conductance by at most 1.3%, its excess energy by 0.2% and its work function by 0.09 eV (2%). Two other settings matter more. ", "lab_check": "The conductance hasn't been checked against measurements. The work functions missed our check, on 24 clean faces of ten elements, in films of 1.5 nm or more, against Derry, Kern and Worth's recommended values (as arXiv:1902.07811 quotes them). On average r²SCAN's were 0.28 eV (5.9%) off, PBEsol's 0.20 eV (4.2%) and RPBE's 0.41 eV (8.7%), mostly too low, where our mark was 5%. Their changes between faces were 38 to 43% off, against a mark of 35%, though about 89% had the right sign.", "doubts": ["Some of these results are doubtful; see the notes after them."], "results": {"r²SCAN": {"ballistic_conductance_along": {"[100]": {"in_quanta_of_2e2_over_h": 2.43, "per_area_of_the_cross_section_per_fOhm_m2": 0.376, "the_bulk's_per_fOhm_m2": 0.129, "over_the_bulk's": 2.92, "quanta_with_the_chemical_potential_shifted_by_eV": {"-0.2": 4.83, "-0.1": 2.21, "+0.1": 3.82, "+0.2": 2.98}, "conductivity_over_the_bulk's_if_all_states_had_one_lifetime": 1.38}}, "density_of_states_at_the_chemical_potential_per_eV_and_atom_of_the_conductor": 0.52, "the_bulk's_density_of_states": 0.0638, "work_function_eV": 4.63, "excess_energy_eV_per_atom": 1.161, "excess_energy_per_nominal_surface_J_m2": 2.77}, "PBEsol": {"lengths_scaled_by": 0.9988, "ballistic_conductance_along": {"[100]": {"in_quanta_of_2e2_over_h": 2.45, "per_area_of_the_cross_section_per_fOhm_m2": 0.379, "the_bulk's_per_fOhm_m2": 0.136, "over_the_bulk's": 2.79, "quanta_with_the_chemical_potential_shifted_by_eV": {"-0.2": 4.27, "-0.1": 3.28, "+0.1": 3.8, "+0.2": 2.88}, "conductivity_over_the_bulk's_if_all_states_had_one_lifetime": 1.15}}, "density_of_states_at_the_chemical_potential_per_eV_and_atom_of_the_conductor": 0.641, "the_bulk's_density_of_states": 0.073, "work_function_eV": 4.62, "excess_energy_eV_per_atom": 1.225, "excess_energy_per_nominal_surface_J_m2": 2.93}, "RPBE": {"lengths_scaled_by": 1.0097, "ballistic_conductance_along": {"[100]": {"in_quanta_of_2e2_over_h": 2.78, "per_area_of_the_cross_section_per_fOhm_m2": 0.421, "the_bulk's_per_fOhm_m2": 0.131, "over_the_bulk's": 3.22, "quanta_with_the_chemical_potential_shifted_by_eV": {"-0.2": 4.53, "-0.1": 3.1, "+0.1": 3.86, "+0.2": 2.84}, "conductivity_over_the_bulk's_if_all_states_had_one_lifetime": 1.43}}, "density_of_states_at_the_chemical_potential_per_eV_and_atom_of_the_conductor": 0.698, "the_bulk's_density_of_states": 0.0739, "work_function_eV": 4.49, "excess_energy_eV_per_atom": 1.027, "excess_energy_per_nominal_surface_J_m2": 2.4}, "PBEsol+SOC": {"lengths_scaled_by": 0.9988, "ballistic_conductance_along": {"[100]": {"in_quanta_of_2e2_over_h": 2.73, "per_area_of_the_cross_section_per_fOhm_m2": 0.422, "the_bulk's_per_fOhm_m2": 0.131, "over_the_bulk's": 3.22, "quanta_with_the_chemical_potential_shifted_by_eV": {"-0.2": 3.77, "-0.1": 2.69, "+0.1": 3.34, "+0.2": 2.25}, "conductivity_over_the_bulk's_if_all_states_had_one_lifetime": 1.36}}, "density_of_states_at_the_chemical_potential_per_eV_and_atom_of_the_conductor": 0.676, "the_bulk's_density_of_states": 0.073}}, "agreement_on_the_conductance_per_area": {"[100]": {"range_across_methods_as_percent_of_their_mean": 12, "it_is": "above the bulk's in every method"}}, "inside_the_wire": {"about": "In r²SCAN. The shares of the conductance along [100] weigh each state by its projections on the atoms' spheres, which favour d orbitals.", "a_bond_joins_atoms_of_the_ideal_cut_within_A": 3.13, "percent_of_the_bulk's_bonds_lost": 35, "mean_change_in_a_bond's_length_percent": -1.9, "widest_distance_across_between_nuclei_A": 6.7, "percent_of_atoms_that_lost_a_bond": 83, "percent_of_the_conductance_on_those": 97}, "structure_in_r²SCAN": {"repeat_A": [[3.2138, 0.0, 0.0]], "currents'_directions": {"[100]": [1.0, 0.0, 0.0]}, "atoms_A": [["Si", 1.607, 5.955, 7.491], ["Si", 0.0, 4.265, 8.612], ["W", 0.0, 4.461, 6.081], ["Si", 1.607, 2.507, 7.405], ["W", 1.607, 5.826, 9.977], ["Si", 0.0, 7.413, 8.773], ["W", 0.0, 7.376, 6.276], ["Si", 1.607, 6.067, 4.934], ["W", 1.607, 2.787, 9.92], ["Si", 0.0, 4.286, 11.154], ["Si", 1.607, 2.472, 5.126], ["Si", 0.0, 1.185, 8.822]]}, "notes_on_the_results": {"doubts": ["In r²SCAN and PBEsol the conductance changes by over half within 0.1 eV of the chemical potential, so a small error in the levels would move it much."]}, "run_times": ["r²SCAN relaxation of a bulk crystal, in VASP, 2 runs (3 atoms): 59 to 133 s each on 16 vCPUs (AMD EPYC, Intel Xeon).", "r²SCAN bands of a bulk crystal, in VASP (3 atoms): 1,541 s on 32 vCPUs (Intel Xeon).", "PBEsol relaxation of a bulk crystal, in VASP, 2 runs (3 atoms): 16 to 63 s each on 16 vCPUs (AMD EPYC, Intel Xeon).", "PBEsol bands of a bulk crystal, in VASP (3 atoms): 377 s on 32 vCPUs (Intel Xeon).", "RPBE relaxation of a bulk crystal, in VASP, 2 runs (3 atoms): 25 to 100 s each on 16 vCPUs (AMD EPYC, Intel Xeon).", "RPBE bands of a bulk crystal, in VASP (3 atoms): 729 s on 32 vCPUs (AMD EPYC).", "PBEsol bands with spin–orbit coupling of a bulk crystal, in VASP (3 atoms): 2,118 s on 32 vCPUs (Intel Xeon).", "PBEsol relaxation of a wire, in VASP, 2 runs (12 atoms): 252 to 273 s each on 16 vCPUs (AMD EPYC).", "r²SCAN relaxation of a wire, in VASP (12 atoms): 338 s on 16 vCPUs (AMD EPYC).", "r²SCAN single point of a wire, in VASP, 4 runs (12 atoms): 233 to 726 s each on 16 vCPUs (AMD EPYC, Intel Xeon).", "r²SCAN bands of a wire, in VASP (12 atoms): 680 s on 16 vCPUs (AMD EPYC).", "r²SCAN single point of a bulk crystal, in VASP (3 atoms): 231 s on 16 vCPUs (AMD EPYC).", "PBEsol bands of a wire, in VASP (12 atoms): 539 s on 16 vCPUs (AMD EPYC).", "PBEsol single point of a bulk crystal, in VASP (3 atoms): 91 s on 16 vCPUs (Intel Xeon).", "RPBE bands of a wire, in VASP (12 atoms): 661 s on 16 vCPUs (AMD EPYC).", "RPBE single point of a bulk crystal, in VASP (3 atoms): 87 s on 16 vCPUs (Intel Xeon).", "PBEsol bands with spin–orbit coupling of a wire, in VASP (12 atoms): 2,016 s on 16 vCPUs (Intel Xeon)."]}